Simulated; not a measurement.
{"formula": "Mg6Bi2AsN", "space_group": "Fm-3m", "property": "effective masses", "method": {"name": "r²SCAN without spin–orbit coupling or phonons, as the bare bands' conductivity masses, averaged over each edge's carriers at 300 K", "program": "The DFT code and BoltzTraP2 26.3.1", "known_error": "In our tests on two lead chalcogenides, of whose gaps spin–orbit coupling takes much, masses without it were about four times the measured ones or more."}, "notes": ["The distance to the next band is the least at one k-point, among the states within 0.1 eV of the edge.", "A density-of-states mass gives the effective density of states at 300 K, and can lie under the conductivity mass where a band isn't parabolic.", "Spin–orbit coupling splits a degenerate valence top, and in our tests on nine cubic crystals made the holes' density-of-states mass 1.8 times lighter.", "The remaining notes are on the crystal's structure and ground state.", "The ground state's two gaps alone don't show whether spin–orbit coupling has inverted the bands.", "Without spin–orbit coupling, the gap in r²SCAN of a compound of Pb, Bi or Po can be far wider than the real one, as it is in PbTe and Bi₂Te₃.", "With spin–orbit coupling a gap in r²SCAN is usually too narrow, unless the bands are inverted, so it needn't be nearer the real one than the gap without."], "caution": "Some of these results are doubtful; see the notes after them.", "values": {"electron_mass_mₑ": 0.057, "electron_density_of_states_mass_mₑ": 0.051, "effective_density_of_conduction_states_at_300_K_per_cm3": 2.9e+17, "conduction_bottom_at": "Γ", "distance_to_the_next_conduction_band_eV": 0.27, "hole_mass_mₑ": 0.42, "hole_density_of_states_mass_mₑ": 1.3, "effective_density_of_valence_states_at_300_K_per_cm3": 3.6e+19, "valence_top_at": "Γ", "distance_to_the_next_valence_band_eV": 0.0}, "structure": {"cell": {"a": 9.37}, "sites": [["Mg", "24e", 0.273, 0, 0], ["Bi", "8c", 0.25, 0.25, 0.25], ["As", "4a", 0, 0, 0], ["N", "4b", 0.5, 0.5, 0.5]], "relaxed_in": "r²SCAN", "starting_structure": "a calculated one from the Alexandria database"}, "ground_state": {"method": "r²SCAN", "program": "dft", "energy_above_hull_meV_per_atom": 65, "magnetic_order": "none"}, "notes_on_the_results": {"notes": ["Spin–orbit coupling, which is left out, takes much of HSE06's gap, so the real masses may be far from these, and even several times lighter.", "Three bands meet at the valence top, to within 5 meV.", "Spin–orbit coupling may invert these bands, which would make these masses false."]}, "run_times": {"this_property": ["r²SCAN single point with band energies, 2 runs (10 atoms, 5×5×5 k-mesh): 5 s (bands at 20 k-points) and 13 s (bands at 103 k-points) on 4 vCPUs (AMD EPYC).", "r²SCAN single point with band energies, 4 runs (10 atoms, 5×5×5 k-mesh): from 10 s (bands at 254 k-points) to 12 s (bands at 320 k-points) on 16 vCPUs (AMD EPYC), summing to 44 s.", "BoltzTraP2, band interpolation and Boltzmann transport (10 atoms, 6 bands, 596 irreducible k-points): 18 s on 4 vCPUs (AMD EPYC).", "Together these used 14 vCPU-minutes."]}}